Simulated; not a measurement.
{"formula": "Cs2CdNiF6", "space_group": "Fm-3m", "property": "orbital make-up of the electronic states", "method": {"name": "r²SCAN+U (U = 2.4 eV on Ni), with Löwdin's projections of the states", "program": "our DFT code", "known_error": "In our tests on eleven compounds of Cr to Ni, VASP's U, which acts on other orbitals than our DFT code's, gave the d states 1 to 9 points more of the valence edge, in one made the lowest empty state another band's, and moved the d states' centre up by up to 0.4 eV and the anion's p down by up to 0.6 in the five where those were compared, while another choice of orbitals often changes a share by 10 to 60% of itself."}, "notes": ["Our DFT code projects the states on free atoms' orbitals, made orthogonal by Löwdin's method, and our own script averages over energy, so counts and shares are approximate.", "A shell's centre is the mean energy of the middle 80% of its filled states, over all its element's atoms, and its marks are the means around their 10% and 90% points. Its count includes its share of the bonds, so a formally empty shell has one too.", "What a shell has below the lowest energy that is counted, as in the 2s bands of N, O and F, is left out, so its count can be short.", "In our tests against measurement (in arXiv:1505.05245 and arXiv:2007.11150), r²SCAN put the d states of Zn and Cd 1.6 to 3.2 eV too high.", "Energies are from the valence-band top, and states are counted down to −12 eV, or −17 for Cs 5p and Cd 4d. A shell may have gaps between its marks, so its centre is a mean and needn't be a level. Weight in a distant band can pull a mark far out, and the centre too.", "The U lowers the filled states of the shell that it acts on and raises the empty ones, so these figures depend on its size.", "The shares of the highest filled and the lowest empty state are means over any states that are degenerate with them. Those within 0.3 eV can differ, since a flatter band nearby can outweigh that state.", "The rest of the states lies in shells that aren't named, such as most elements' outer s, or in no orbital, as between the atoms. At the lowest empty state it is so large that the named shells are a poor description. Most metals' empty p shells aren't projected on, so their neighbours' counts and shares take in part of that weight.", "The empty d shell of Cs isn't projected on, so the other atoms' shares take in part of that weight.", "These states are calculated without spin–orbit coupling, which would split Cs 5p.", "The remaining notes are on the crystal's structure and ground state.", "In our tests on five chlorides and bromides, the gap in r²SCAN with a U was up to 1.5 eV too narrow. We have tested no fluoride, whose gap may be several eV too narrow.", "r²SCAN+U can choose the wrong magnetic order, or give one to a crystal that really has none."], "structure": {"cell": {"a": 8.641}, "sites": [["Cs", "8c", 0.25, 0.25, 0.25], ["Cd", "4a", 0, 0, 0], ["Ni", "4b", 0.5, 0.5, 0.5], ["F", "24e", 0.2624, 0, 0]], "relaxed_in": "r²SCAN+U (U = 2.4 eV on Ni)", "starting_structure": "a calculated one from the Alexandria database"}, "values": {"filled_shells": {"Cs 5p": {"electrons_per_atom": 5.9, "centre_eV": -5.02, "lower_mark_eV": -5.7, "upper_mark_eV": -2.9}, "Cd 4d": {"electrons_per_atom": 10.0, "centre_eV": -5.92, "lower_mark_eV": -6.3, "upper_mark_eV": -3.7}, "Ni 3d": {"electrons_per_atom": 8.1, "centre_eV": -1.71, "lower_mark_eV": -4.2, "upper_mark_eV": -0.3}, "F 2p": {"electrons_per_atom": 5.8, "centre_eV": -2.15, "lower_mark_eV": -4.6, "upper_mark_eV": -1.0}}, "shares_within_0.3_eV_of_the_valence_band_top_percent": {"Ni 3d": 50, "F 2p": 45, "Cd 4d": 3, "the rest": 2}, "shares_within_0.3_eV_of_the_conduction_band_bottom_percent": {"Ni 3d": 58, "F 2p": 4, "the rest": 38}, "shares_of_the_highest_filled_state_percent": {"F 2p": 65, "Ni 3d": 27, "Cd 4d": 7, "the rest": 1}, "shares_of_the_lowest_empty_state_percent": {"F 2p": 2, "the rest": 98}}, "ground_state": {"method": "r²SCAN+U", "program": "our DFT code", "energy_above_hull_meV_per_atom": 17, "magnetic_order": "antiferromagnetic"}, "notes_on_the_results": {"notes": ["The highest energy at which Cs 5p holds most of the states is −4.75 eV, with no empty range between that and the next filled states."]}, "run_times": {"this_property": ["Our DFT code, r²SCAN+U single point with density of states (20 atoms, 48 k-points, 567-point k-mesh for the density of states, spin-polarised): 61 s on 16 vCPUs (AMD EPYC)."]}}